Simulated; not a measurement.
{"series": "A molecule breaks one of a surface atom's bonds (the proton's relay: none; the surface: Si(100)-(2×1), with one H on each dimer atom; the site: 1; the bond: to *Si (a back bond); the atom's end groups: F₂; the atom's bonds to the solid: 2; the earlier steps: 1 × HF)", "what_changes": "the etchant", "about": "These values are gathered from the members' own records, and the series may have further members that aren't given here. A pair of members is compared in the methods that have both. The methods disagree on it if two put it in opposite orders, each by more than any stated margin, and it's otherwise too close to tell if one is within that margin. Signs are counted likewise. A percentage is null where the mean size is within the margin. Agreement between methods doesn't show that they're right.", "quantities": [{"quantity": "the barrier from the lowest earlier minimum on the surface to the saddle, in eV", "methods_and_checks": [{"for": ["F₂", "HCl", "H₂O₂"], "about": "Plane-wave PAW DFT on slabs in the DFT code, with no zero-point terms. A learned potential proposed the structures, r²SCAN+rVV10 converged them, and any other method is a single point on those. Where 17 saddles from the same search were set against experiments, mostly for small molecules on silicon and metals, r²SCAN+rVV10's energy from the gas was off by 0.38 eV on average (70% of their mean size), and too low in 16. Against seven measured activation energies of eliminations from silanes, halodisilanes and germanes in the gas, r²SCAN+rVV10 with zero-point terms was off by 0.18 eV on average (8%), and missed our mark on the changes between like reactions (0.28 eV off, or about 100% of their mean size). On those molecules ωB97M-V (7%) and CCSD(T) (5%) met our marks. The highest step of one atom's removal didn't predict the measured activation energies of eight whole etches of Si and SiO₂, and missed our mark. Three of those, all by halogens or their atoms, had a stage for which no path to a stable product was found, and the other five were off by 0.8 eV on average (about 80%). RPBE has no dispersion term, so can put a state that dispersion binds, as it does a large adsorbed molecule, far too high. The methods' agreement is therefore also counted without it."}, {"for": ["HF", "H₂O"], "about": "Plane-wave PAW DFT on slabs in the DFT code, with no zero-point terms. A learned potential proposed the structures, r²SCAN+rVV10 converged them, and any other method is a single point on those. Where 17 saddles from the same search were set against experiments, mostly for small molecules on silicon and metals, r²SCAN+rVV10's energy from the gas was off by 0.38 eV on average (70% of their mean size), and too low in 16. Against seven measured activation energies of eliminations from silanes, halodisilanes and germanes in the gas, r²SCAN+rVV10 with zero-point terms was off by 0.18 eV on average (8%), and missed our mark on the changes between like reactions (0.28 eV off, or about 100% of their mean size). On those molecules ωB97M-V (7%) and CCSD(T) (5%) met our marks. The highest step of one atom's removal didn't predict the measured activation energies of eight whole etches of Si and SiO₂, and missed our mark. Three of those, all by halogens or their atoms, had a stage for which no path to a stable product was found, and the other five were off by 0.8 eV on average (about 80%). RPBE has no dispersion term, so can put a state that dispersion binds, as it does a large adsorbed molecule, far too high. The methods' agreement is therefore also counted without it. A value “on a cluster” is a hybrid's on the slab, corrected to the named method on a cluster that is cut from it, and so isn't independent of that hybrid's."}], "members": [{"member": "F₂", "note": "No path was found. A search for the etchant's first reaction there has a record of its own."}, {"member": "HCl", "note": "No path was found."}, {"member": "HF", "note": "Its own record lists a doubt.", "r²SCAN+rVV10": 1.44, "CCSD(T) on a cluster": 1.87, "HSE06-D3(BJ)": 1.65, "rev-vdW-DF2": 1.45, "RPBE": 1.53, "ωB97M-V": 1.73}, {"member": "H₂O", "note": "Its own record lists a doubt.", "r²SCAN+rVV10": 1.24, "CCSD(T) on a cluster": 1.49, "HSE06-D3(BJ)": 1.22, "rev-vdW-DF2": 1.21, "RPBE": 1.29, "ωB97M-V": 1.4}, {"member": "H₂O₂", "note": "No path was found. A search for the etchant's first reaction there has a record of its own."}], "agreement": {"margin": 0.03, "all methods but CCSD(T) on a cluster and RPBE": {"on_each_member's_sign": {"agree": 2, "disagree": 0}, "on_each_pair's_order": {"agree": 1, "disagree": 0}}, "all methods": {"on_each_member's_sign": {"agree": 2, "disagree": 0}, "on_each_pair's_order": {"agree": 1, "disagree": 0}}, "HSE06-D3(BJ) against r²SCAN+rVV10": {"on_each_member's_sign": {"agree": 2, "disagree": 0}, "on_each_pair's_order": {"agree": 1, "disagree": 0}, "mean_difference": 0.095, "mean_absolute_difference_as_percent_of_the_mean_size": 8.6, "mean_absolute_difference_in_changes_between_members_as_percent_of_their_mean_size": 115.0}, "rev-vdW-DF2 against r²SCAN+rVV10": {"on_each_member's_sign": {"agree": 2, "disagree": 0}, "on_each_pair's_order": {"agree": 1, "disagree": 0}, "mean_difference": -0.01, "mean_absolute_difference_as_percent_of_the_mean_size": 1.5, "mean_absolute_difference_in_changes_between_members_as_percent_of_their_mean_size": 20.0}, "ωB97M-V against r²SCAN+rVV10": {"on_each_member's_sign": {"agree": 2, "disagree": 0}, "on_each_pair's_order": {"agree": 1, "disagree": 0}, "mean_difference": 0.225, "mean_absolute_difference_as_percent_of_the_mean_size": 16.8, "mean_absolute_difference_in_changes_between_members_as_percent_of_their_mean_size": 65.0}, "CCSD(T) on a cluster against r²SCAN+rVV10": {"on_each_member's_sign": {"agree": 2, "disagree": 0}, "on_each_pair's_order": {"agree": 1, "disagree": 0}, "mean_difference": 0.34, "mean_absolute_difference_as_percent_of_the_mean_size": 25.4, "mean_absolute_difference_in_changes_between_members_as_percent_of_their_mean_size": 90.0}, "RPBE against r²SCAN+rVV10": {"on_each_member's_sign": {"agree": 2, "disagree": 0}, "on_each_pair's_order": {"agree": 1, "disagree": 0}, "mean_difference": 0.07, "mean_absolute_difference_as_percent_of_the_mean_size": 5.2, "mean_absolute_difference_in_changes_between_members_as_percent_of_their_mean_size": 20.0}}}, {"quantity": "the largest rise on the whole way from the reactants to the products, any desorption included, in eV", "methods_and_checks": [{"for": ["F₂", "HCl", "H₂O₂"], "about": "Plane-wave PAW DFT on slabs in the DFT code, with no zero-point terms. A learned potential proposed the structures, r²SCAN+rVV10 converged them, and any other method is a single point on those. Where 17 saddles from the same search were set against experiments, mostly for small molecules on silicon and metals, r²SCAN+rVV10's energy from the gas was off by 0.38 eV on average (70% of their mean size), and too low in 16. Against seven measured activation energies of eliminations from silanes, halodisilanes and germanes in the gas, r²SCAN+rVV10 with zero-point terms was off by 0.18 eV on average (8%), and missed our mark on the changes between like reactions (0.28 eV off, or about 100% of their mean size). On those molecules ωB97M-V (7%) and CCSD(T) (5%) met our marks. The highest step of one atom's removal didn't predict the measured activation energies of eight whole etches of Si and SiO₂, and missed our mark. Three of those, all by halogens or their atoms, had a stage for which no path to a stable product was found, and the other five were off by 0.8 eV on average (about 80%). RPBE has no dispersion term, so can put a state that dispersion binds, as it does a large adsorbed molecule, far too high. The methods' agreement is therefore also counted without it."}, {"for": ["HF", "H₂O"], "about": "Plane-wave PAW DFT on slabs in the DFT code, with no zero-point terms. A learned potential proposed the structures, r²SCAN+rVV10 converged them, and any other method is a single point on those. Where 17 saddles from the same search were set against experiments, mostly for small molecules on silicon and metals, r²SCAN+rVV10's energy from the gas was off by 0.38 eV on average (70% of their mean size), and too low in 16. Against seven measured activation energies of eliminations from silanes, halodisilanes and germanes in the gas, r²SCAN+rVV10 with zero-point terms was off by 0.18 eV on average (8%), and missed our mark on the changes between like reactions (0.28 eV off, or about 100% of their mean size). On those molecules ωB97M-V (7%) and CCSD(T) (5%) met our marks. The highest step of one atom's removal didn't predict the measured activation energies of eight whole etches of Si and SiO₂, and missed our mark. Three of those, all by halogens or their atoms, had a stage for which no path to a stable product was found, and the other five were off by 0.8 eV on average (about 80%). RPBE has no dispersion term, so can put a state that dispersion binds, as it does a large adsorbed molecule, far too high. The methods' agreement is therefore also counted without it. A value “on a cluster” is a hybrid's on the slab, corrected to the named method on a cluster that is cut from it, and so isn't independent of that hybrid's."}], "members": [{"member": "F₂", "note": "No path was found. A search for the etchant's first reaction there has a record of its own."}, {"member": "HCl", "note": "No path was found."}, {"member": "HF", "note": "Its own record lists a doubt.", "r²SCAN+rVV10": 1.44, "CCSD(T) on a cluster": 1.87, "HSE06-D3(BJ)": 1.65, "rev-vdW-DF2": 1.45, "RPBE": 1.53, "ωB97M-V": 1.73}, {"member": "H₂O", "note": "Its own record lists a doubt.", "r²SCAN+rVV10": 1.24, "CCSD(T) on a cluster": 1.49, "HSE06-D3(BJ)": 1.22, "rev-vdW-DF2": 1.21, "RPBE": 1.46, "ωB97M-V": 1.4}, {"member": "H₂O₂", "note": "No path was found. A search for the etchant's first reaction there has a record of its own."}], "agreement": {"margin": 0.03, "all methods but CCSD(T) on a cluster and RPBE": {"on_each_member's_sign": {"agree": 2, "disagree": 0}, "on_each_pair's_order": {"agree": 1, "disagree": 0}}, "all methods": {"on_each_member's_sign": {"agree": 2, "disagree": 0}, "on_each_pair's_order": {"agree": 1, "disagree": 0}}, "HSE06-D3(BJ) against r²SCAN+rVV10": {"on_each_member's_sign": {"agree": 2, "disagree": 0}, "on_each_pair's_order": {"agree": 1, "disagree": 0}, "mean_difference": 0.095, "mean_absolute_difference_as_percent_of_the_mean_size": 8.6, "mean_absolute_difference_in_changes_between_members_as_percent_of_their_mean_size": 115.0}, "rev-vdW-DF2 against r²SCAN+rVV10": {"on_each_member's_sign": {"agree": 2, "disagree": 0}, "on_each_pair's_order": {"agree": 1, "disagree": 0}, "mean_difference": -0.01, "mean_absolute_difference_as_percent_of_the_mean_size": 1.5, "mean_absolute_difference_in_changes_between_members_as_percent_of_their_mean_size": 20.0}, "ωB97M-V against r²SCAN+rVV10": {"on_each_member's_sign": {"agree": 2, "disagree": 0}, "on_each_pair's_order": {"agree": 1, "disagree": 0}, "mean_difference": 0.225, "mean_absolute_difference_as_percent_of_the_mean_size": 16.8, "mean_absolute_difference_in_changes_between_members_as_percent_of_their_mean_size": 65.0}, "CCSD(T) on a cluster against r²SCAN+rVV10": {"on_each_member's_sign": {"agree": 2, "disagree": 0}, "on_each_pair's_order": {"agree": 1, "disagree": 0}, "mean_difference": 0.34, "mean_absolute_difference_as_percent_of_the_mean_size": 25.4, "mean_absolute_difference_in_changes_between_members_as_percent_of_their_mean_size": 90.0}, "RPBE against r²SCAN+rVV10": {"on_each_member's_sign": {"agree": 2, "disagree": 0}, "on_each_pair's_order": {"agree": 1, "disagree": 0}, "mean_difference": 0.155, "mean_absolute_difference_as_percent_of_the_mean_size": 11.6, "mean_absolute_difference_in_changes_between_members_as_percent_of_their_mean_size": 65.0}}}, {"quantity": "the saddle's energy from the gas, in eV", "methods_and_checks": [{"for": ["F₂", "HCl", "H₂O₂"], "about": "Plane-wave PAW DFT on slabs in the DFT code, with no zero-point terms. A learned potential proposed the structures, r²SCAN+rVV10 converged them, and any other method is a single point on those. Where 17 saddles from the same search were set against experiments, mostly for small molecules on silicon and metals, r²SCAN+rVV10's energy from the gas was off by 0.38 eV on average (70% of their mean size), and too low in 16. Against seven measured activation energies of eliminations from silanes, halodisilanes and germanes in the gas, r²SCAN+rVV10 with zero-point terms was off by 0.18 eV on average (8%), and missed our mark on the changes between like reactions (0.28 eV off, or about 100% of their mean size). On those molecules ωB97M-V (7%) and CCSD(T) (5%) met our marks. The highest step of one atom's removal didn't predict the measured activation energies of eight whole etches of Si and SiO₂, and missed our mark. Three of those, all by halogens or their atoms, had a stage for which no path to a stable product was found, and the other five were off by 0.8 eV on average (about 80%). RPBE has no dispersion term, so can put a state that dispersion binds, as it does a large adsorbed molecule, far too high. The methods' agreement is therefore also counted without it."}, {"for": ["HF", "H₂O"], "about": "Plane-wave PAW DFT on slabs in the DFT code, with no zero-point terms. A learned potential proposed the structures, r²SCAN+rVV10 converged them, and any other method is a single point on those. Where 17 saddles from the same search were set against experiments, mostly for small molecules on silicon and metals, r²SCAN+rVV10's energy from the gas was off by 0.38 eV on average (70% of their mean size), and too low in 16. Against seven measured activation energies of eliminations from silanes, halodisilanes and germanes in the gas, r²SCAN+rVV10 with zero-point terms was off by 0.18 eV on average (8%), and missed our mark on the changes between like reactions (0.28 eV off, or about 100% of their mean size). On those molecules ωB97M-V (7%) and CCSD(T) (5%) met our marks. The highest step of one atom's removal didn't predict the measured activation energies of eight whole etches of Si and SiO₂, and missed our mark. Three of those, all by halogens or their atoms, had a stage for which no path to a stable product was found, and the other five were off by 0.8 eV on average (about 80%). RPBE has no dispersion term, so can put a state that dispersion binds, as it does a large adsorbed molecule, far too high. The methods' agreement is therefore also counted without it. A value “on a cluster” is a hybrid's on the slab, corrected to the named method on a cluster that is cut from it, and so isn't independent of that hybrid's."}], "members": [{"member": "F₂", "note": "No path was found. A search for the etchant's first reaction there has a record of its own."}, {"member": "HCl", "note": "No path was found."}, {"member": "HF", "note": "Its own record lists a doubt.", "r²SCAN+rVV10": 1.14, "CCSD(T) on a cluster": 1.6, "HSE06-D3(BJ)": 1.4, "rev-vdW-DF2": 1.2, "RPBE": 1.55, "ωB97M-V": 1.45}, {"member": "H₂O", "note": "Its own record lists a doubt.", "r²SCAN+rVV10": 0.98, "CCSD(T) on a cluster": 1.24, "HSE06-D3(BJ)": 1.02, "rev-vdW-DF2": 1.01, "RPBE": 1.46, "ωB97M-V": 1.13}, {"member": "H₂O₂", "note": "No path was found. A search for the etchant's first reaction there has a record of its own."}], "agreement": {"margin": 0.03, "all methods but CCSD(T) on a cluster and RPBE": {"on_each_member's_sign": {"agree": 2, "disagree": 0}, "on_each_pair's_order": {"agree": 1, "disagree": 0}}, "all methods": {"on_each_member's_sign": {"agree": 2, "disagree": 0}, "on_each_pair's_order": {"agree": 1, "disagree": 0}}, "HSE06-D3(BJ) against r²SCAN+rVV10": {"on_each_member's_sign": {"agree": 2, "disagree": 0}, "on_each_pair's_order": {"agree": 1, "disagree": 0}, "mean_difference": 0.15, "mean_absolute_difference_as_percent_of_the_mean_size": 14.2, "mean_absolute_difference_in_changes_between_members_as_percent_of_their_mean_size": 137.5}, "rev-vdW-DF2 against r²SCAN+rVV10": {"on_each_member's_sign": {"agree": 2, "disagree": 0}, "on_each_pair's_order": {"agree": 1, "disagree": 0}, "mean_difference": 0.045, "mean_absolute_difference_as_percent_of_the_mean_size": 4.2, "mean_absolute_difference_in_changes_between_members_as_percent_of_their_mean_size": 18.8}, "ωB97M-V against r²SCAN+rVV10": {"on_each_member's_sign": {"agree": 2, "disagree": 0}, "on_each_pair's_order": {"agree": 1, "disagree": 0}, "mean_difference": 0.23, "mean_absolute_difference_as_percent_of_the_mean_size": 21.7, "mean_absolute_difference_in_changes_between_members_as_percent_of_their_mean_size": 100.0}, "CCSD(T) on a cluster against r²SCAN+rVV10": {"on_each_member's_sign": {"agree": 2, "disagree": 0}, "on_each_pair's_order": {"agree": 1, "disagree": 0}, "mean_difference": 0.36, "mean_absolute_difference_as_percent_of_the_mean_size": 34.0, "mean_absolute_difference_in_changes_between_members_as_percent_of_their_mean_size": 125.0}, "RPBE against r²SCAN+rVV10": {"on_each_member's_sign": {"agree": 2, "disagree": 0}, "on_each_pair's_order": {"agree": 1, "disagree": 0}, "mean_difference": 0.445, "mean_absolute_difference_as_percent_of_the_mean_size": 42.0, "mean_absolute_difference_in_changes_between_members_as_percent_of_their_mean_size": 43.7}}}, {"quantity": "the reaction energy, in eV", "methods_and_checks": [{"for": ["F₂", "HCl", "H₂O₂"], "about": "Plane-wave PAW DFT on slabs in the DFT code, with no zero-point terms. A learned potential proposed the structures, r²SCAN+rVV10 converged them, and any other method is a single point on those. Where 17 saddles from the same search were set against experiments, mostly for small molecules on silicon and metals, r²SCAN+rVV10's energy from the gas was off by 0.38 eV on average (70% of their mean size), and too low in 16. Against seven measured activation energies of eliminations from silanes, halodisilanes and germanes in the gas, r²SCAN+rVV10 with zero-point terms was off by 0.18 eV on average (8%), and missed our mark on the changes between like reactions (0.28 eV off, or about 100% of their mean size). On those molecules ωB97M-V (7%) and CCSD(T) (5%) met our marks. The highest step of one atom's removal didn't predict the measured activation energies of eight whole etches of Si and SiO₂, and missed our mark. Three of those, all by halogens or their atoms, had a stage for which no path to a stable product was found, and the other five were off by 0.8 eV on average (about 80%). RPBE has no dispersion term, so can put a state that dispersion binds, as it does a large adsorbed molecule, far too high. The methods' agreement is therefore also counted without it."}, {"for": ["HF", "H₂O"], "about": "Plane-wave PAW DFT on slabs in the DFT code, with no zero-point terms. A learned potential proposed the structures, r²SCAN+rVV10 converged them, and any other method is a single point on those. Where 17 saddles from the same search were set against experiments, mostly for small molecules on silicon and metals, r²SCAN+rVV10's energy from the gas was off by 0.38 eV on average (70% of their mean size), and too low in 16. Against seven measured activation energies of eliminations from silanes, halodisilanes and germanes in the gas, r²SCAN+rVV10 with zero-point terms was off by 0.18 eV on average (8%), and missed our mark on the changes between like reactions (0.28 eV off, or about 100% of their mean size). On those molecules ωB97M-V (7%) and CCSD(T) (5%) met our marks. The highest step of one atom's removal didn't predict the measured activation energies of eight whole etches of Si and SiO₂, and missed our mark. Three of those, all by halogens or their atoms, had a stage for which no path to a stable product was found, and the other five were off by 0.8 eV on average (about 80%). RPBE has no dispersion term, so can put a state that dispersion binds, as it does a large adsorbed molecule, far too high. The methods' agreement is therefore also counted without it. A value “on a cluster” is a hybrid's on the slab, corrected to the named method on a cluster that is cut from it, and so isn't independent of that hybrid's."}], "members": [{"member": "F₂", "note": "Its own record lists a doubt. A search for the etchant's first reaction there has a record of its own.", "r²SCAN+rVV10": -7.9, "HSE06-D3(BJ)": -7.6, "rev-vdW-DF2": -7.43, "RPBE": -6.77, "ωB97M-V": -8.01}, {"member": "HCl", "note": "Its own record lists a doubt.", "r²SCAN+rVV10": -0.76, "HSE06-D3(BJ)": -0.65, "rev-vdW-DF2": -0.63, "RPBE": -0.18, "ωB97M-V": -0.83}, {"member": "HF", "note": "Its own record lists a doubt.", "r²SCAN+rVV10": -1.29, "CCSD(T) on a cluster": -1.27, "HSE06-D3(BJ)": -1.06, "rev-vdW-DF2": -1.11, "RPBE": -0.74, "ωB97M-V": -1.32}, {"member": "H₂O", "note": "Its own record lists a doubt.", "r²SCAN+rVV10": -0.87, "CCSD(T) on a cluster": -0.88, "HSE06-D3(BJ)": -0.71, "rev-vdW-DF2": -0.73, "RPBE": -0.26, "ωB97M-V": -0.94}, {"member": "H₂O₂", "note": "Its own record lists a doubt. A search for the etchant's first reaction there has a record of its own. It's to the lowest product found. The first search's product gives -4.92 eV in r²SCAN+rVV10.", "r²SCAN+rVV10": -5.15, "HSE06-D3(BJ)": -4.9, "rev-vdW-DF2": -4.73, "RPBE": -3.86, "ωB97M-V": -5.26}], "agreement": {"margin": 0.03, "all methods but RPBE and CCSD(T) on a cluster": {"on_each_member's_sign": {"agree": 5, "disagree": 0}, "on_each_pair's_order": {"agree": 10, "disagree": 0}}, "all methods": {"on_each_member's_sign": {"agree": 5, "disagree": 0}, "on_each_pair's_order": {"agree": 10, "disagree": 0}}, "HSE06-D3(BJ) against r²SCAN+rVV10": {"on_each_member's_sign": {"agree": 5, "disagree": 0}, "on_each_pair's_order": {"agree": 10, "disagree": 0}, "mean_difference": 0.21, "mean_absolute_difference_as_percent_of_the_mean_size": 6.6, "mean_absolute_difference_in_changes_between_members_as_percent_of_their_mean_size": 2.5}, "rev-vdW-DF2 against r²SCAN+rVV10": {"on_each_member's_sign": {"agree": 5, "disagree": 0}, "on_each_pair's_order": {"agree": 10, "disagree": 0}, "mean_difference": 0.268, "mean_absolute_difference_as_percent_of_the_mean_size": 8.4, "mean_absolute_difference_in_changes_between_members_as_percent_of_their_mean_size": 5.2}, "ωB97M-V against r²SCAN+rVV10": {"on_each_member's_sign": {"agree": 5, "disagree": 0}, "on_each_pair's_order": {"agree": 10, "disagree": 0}, "mean_difference": -0.078, "mean_absolute_difference_as_percent_of_the_mean_size": 2.4, "mean_absolute_difference_in_changes_between_members_as_percent_of_their_mean_size": 1.1}, "RPBE against r²SCAN+rVV10": {"on_each_member's_sign": {"agree": 5, "disagree": 0}, "on_each_pair's_order": {"agree": 10, "disagree": 0}, "mean_difference": 0.832, "mean_absolute_difference_as_percent_of_the_mean_size": 26.0, "mean_absolute_difference_in_changes_between_members_as_percent_of_their_mean_size": 10.9}, "CCSD(T) on a cluster against r²SCAN+rVV10": {"on_each_member's_sign": {"agree": 2, "disagree": 0}, "on_each_pair's_order": {"agree": 1, "disagree": 0}, "mean_difference": 0.005, "mean_absolute_difference_as_percent_of_the_mean_size": 1.4, "mean_absolute_difference_in_changes_between_members_as_percent_of_their_mean_size": 7.1}}}, {"quantity": "the adsorption energy, in eV", "methods_and_checks": [{"for": ["HCl"], "about": "Plane-wave PAW DFT on slabs in the DFT code, with no zero-point terms. A learned potential proposed the structures, r²SCAN+rVV10 converged them, and any other method is a single point on those. Where 17 saddles from the same search were set against experiments, mostly for small molecules on silicon and metals, r²SCAN+rVV10's energy from the gas was off by 0.38 eV on average (70% of their mean size), and too low in 16. Against seven measured activation energies of eliminations from silanes, halodisilanes and germanes in the gas, r²SCAN+rVV10 with zero-point terms was off by 0.18 eV on average (8%), and missed our mark on the changes between like reactions (0.28 eV off, or about 100% of their mean size). On those molecules ωB97M-V (7%) and CCSD(T) (5%) met our marks. The highest step of one atom's removal didn't predict the measured activation energies of eight whole etches of Si and SiO₂, and missed our mark. Three of those, all by halogens or their atoms, had a stage for which no path to a stable product was found, and the other five were off by 0.8 eV on average (about 80%). RPBE has no dispersion term, so can put a state that dispersion binds, as it does a large adsorbed molecule, far too high. The methods' agreement is therefore also counted without it."}, {"for": ["HF", "H₂O"], "about": "Plane-wave PAW DFT on slabs in the DFT code, with no zero-point terms. A learned potential proposed the structures, r²SCAN+rVV10 converged them, and any other method is a single point on those. Where 17 saddles from the same search were set against experiments, mostly for small molecules on silicon and metals, r²SCAN+rVV10's energy from the gas was off by 0.38 eV on average (70% of their mean size), and too low in 16. Against seven measured activation energies of eliminations from silanes, halodisilanes and germanes in the gas, r²SCAN+rVV10 with zero-point terms was off by 0.18 eV on average (8%), and missed our mark on the changes between like reactions (0.28 eV off, or about 100% of their mean size). On those molecules ωB97M-V (7%) and CCSD(T) (5%) met our marks. The highest step of one atom's removal didn't predict the measured activation energies of eight whole etches of Si and SiO₂, and missed our mark. Three of those, all by halogens or their atoms, had a stage for which no path to a stable product was found, and the other five were off by 0.8 eV on average (about 80%). RPBE has no dispersion term, so can put a state that dispersion binds, as it does a large adsorbed molecule, far too high. The methods' agreement is therefore also counted without it. A value “on a cluster” is a hybrid's on the slab, corrected to the named method on a cluster that is cut from it, and so isn't independent of that hybrid's."}], "members": [{"member": "HCl", "note": "Its own record lists a doubt.", "r²SCAN+rVV10": -0.21, "HSE06-D3(BJ)": -0.24, "rev-vdW-DF2": -0.2, "RPBE": 0.04, "ωB97M-V": -0.21}, {"member": "HF", "note": "Its own record lists a doubt.", "r²SCAN+rVV10": -0.3, "CCSD(T) on a cluster": -0.26, "HSE06-D3(BJ)": -0.25, "rev-vdW-DF2": -0.25, "RPBE": 0.02, "ωB97M-V": -0.28}, {"member": "H₂O", "note": "Its own record lists a doubt.", "r²SCAN+rVV10": -0.26, "CCSD(T) on a cluster": -0.25, "HSE06-D3(BJ)": -0.2, "rev-vdW-DF2": -0.19, "RPBE": 0.17, "ωB97M-V": -0.27}], "agreement": {"margin": 0.03, "all methods but RPBE and CCSD(T) on a cluster": {"on_each_member's_sign": {"agree": 3, "disagree": 0}, "on_each_pair's_order": {"agree": 0, "disagree": 1, "too_close_to_tell": 2}}, "all methods": {"on_each_member's_sign": {"agree": 0, "disagree": 2, "too_close_to_tell": 1}, "on_each_pair's_order": {"agree": 0, "disagree": 1, "too_close_to_tell": 2}}, "HSE06-D3(BJ) against r²SCAN+rVV10": {"on_each_member's_sign": {"agree": 3, "disagree": 0}, "on_each_pair's_order": {"agree": 1, "disagree": 1, "too_close_to_tell": 1}, "mean_difference": 0.0267, "mean_absolute_difference_as_percent_of_the_mean_size": 18.2, "mean_absolute_difference_in_changes_between_members_as_percent_of_their_mean_size": 100.0}, "rev-vdW-DF2 against r²SCAN+rVV10": {"on_each_member's_sign": {"agree": 3, "disagree": 0}, "on_each_pair's_order": {"agree": 2, "disagree": 0, "too_close_to_tell": 1}, "mean_difference": 0.0433, "mean_absolute_difference_as_percent_of_the_mean_size": 16.9, "mean_absolute_difference_in_changes_between_members_as_percent_of_their_mean_size": 66.7}, "ωB97M-V against r²SCAN+rVV10": {"on_each_member's_sign": {"agree": 3, "disagree": 0}, "on_each_pair's_order": {"agree": 2, "disagree": 0, "too_close_to_tell": 1}, "mean_difference": 0.00333, "mean_absolute_difference_as_percent_of_the_mean_size": 3.9, "mean_absolute_difference_in_changes_between_members_as_percent_of_their_mean_size": 33.3}, "RPBE against r²SCAN+rVV10": {"on_each_member's_sign": {"agree": 0, "disagree": 2, "too_close_to_tell": 1}, "on_each_pair's_order": {"agree": 1, "disagree": 1, "too_close_to_tell": 1}, "mean_difference": 0.333, "mean_absolute_difference_as_percent_of_the_mean_size": 129.9, "mean_absolute_difference_in_changes_between_members_as_percent_of_their_mean_size": 200.0}, "CCSD(T) on a cluster against r²SCAN+rVV10": {"on_each_member's_sign": {"agree": 2, "disagree": 0}, "on_each_pair's_order": {"agree": 0, "disagree": 0, "too_close_to_tell": 1}, "mean_difference": 0.025, "mean_absolute_difference_as_percent_of_the_mean_size": 8.9, "mean_absolute_difference_in_changes_between_members_as_percent_of_their_mean_size": 75.0}}}]}